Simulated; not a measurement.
{"material": "amorphous SiO₂/largely crystalline HfO₂ with an oxide layer of 75% Ba and 25% V", "family": "dipole layers between amorphous silica and largely crystalline hafnia", "design": {"dopant": "V", "codopant": "Ba", "share": 75}, "added_cations_1e14_per_cm2": {"Ba": 5.44, "V": 1.81}, "method": "Learned potentials made this structure. NEP89 quenched the two films, and PET-MAD relaxed them, and then, with every mass set to 25 u, melted the middle of the stack at 5000 K, held it at 3200 K for 4.5 ps, cooled it to 1400 K in 9 ps and then to 100 K, and relaxed it. r²SCAN at 500 eV (PAW, Γ point, dipole correction) then relaxed it for up to 12 steps, towards 0.12 eV/Å. Atoms tagged 0 stayed where the potentials put them, and those tagged 2 moved as one body. The undoped stacks' and crystalline oxides' values were calculated beforehand in the DFT code, with the same PAW files. A threshold shift is the vacuum step of a blank, which is the same stack with a layer of HfO₂, less this stack's.", "check_against_measurements": "This method missed its check: for six elements, differences between mean shifts were 0.32 V off, where 0.25 was allowed and predicting no change gives 0.44. That supports a large change's direction, and not its size. The other quantities are unchecked. No measured shift was compared for Ba. No measured shift was compared for V.", "limits": "There is no silicon channel, gate metal or fixed charge, and the layer was put at the interface by hand. The potentials have no explicit long-range electrostatics. PET-MAD's energies favour large dipoles more than r²SCAN's do, so it probably exaggerates differences between layers. The slab's free faces can set its gap. The melt's height is fixed by an assumed volume for each oxide, which the added thickness mostly repeats.", "note": "This is one small glass. Its step scatters from glass to glass by 0.6 to 1.2 V, depending on the layer, so only the mean of many is a prediction. A state's shares are as the DFT code divides it among the atoms, and another division would give other shares.", "zero_of_the_shifts": "The blank only adds HfO₂ to HfO₂, which should shift nothing, yet its vacuum step lies 0.26 ± 0.05 V from that of the stack with no layer, for an unknown cause. So the zero of these shifts is unsure by about that much, and those from the blank were mostly more negative than the measured ones.", "threshold_shift_of_all_cells_V": {"mean": -1.229, "standard_error": 0.091, "cells": 128, "mean_from_the_stack_with_no_layer": -0.965}, "r2SCAN": {"vacuum_step_hafnia_less_silica_eV": -1.503, "slab_gap_eV": 1.439, "highest_filled_state_shares": {"O": 0.95, "Si": 0.04, "Hf": 0.0, "V": 0.0, "Ba": 0.01}, "lowest_empty_state_shares": {"O": 0.24, "Si": 0.0, "Hf": 0.03, "V": 0.73, "Ba": 0.0}, "threshold_shift_V": 0.401, "largest_force_left_eV_per_angstrom": 0.074, "dopants": {"Ba": {"effective_coordination_number": 5.12, "oxygen_bond_angstrom": 2.699, "share_of_its_oxygens_on_Si": 0.52, "share_of_its_oxygens_on_Hf": 0.43}, "V": {"effective_coordination_number": 4.65, "oxygen_bond_angstrom": 1.792, "share_of_its_oxygens_on_Si": 0.0, "share_of_its_oxygens_on_Hf": 0.9}}, "Si_O_Si_bridges": 44, "oxygens_on_one_Si": 8, "O_O_bonds": 0}, "structure_from_the_learned_potentials": {"cell_angstrom": [10.5, 10.5, 30.0], "elements": "O Si O Si O O Si Si O Si O Si O O O O Si O O O O Si Si O O O Si O O O O O Si O O O O Si O O O O Si O O Si Si Si O O O Si O O Si O O O O O O Si Si O O O O O Si Si Si Si O O O O O Hf O Hf O Hf O O O O Hf O O O Hf O O O Hf Hf O O O O O Hf O O O Hf O O O O O Hf Hf Hf Hf Hf Hf O O Hf O O O O Hf Hf O Hf O O Hf O Hf O O O O Hf Hf Hf O O O O O V O O O Ba O O Ba V Ba O Ba Ba O O O O Ba", "tags": "1100011110000011101010000110011010101000100101000000110010011111111111001212111211112212122112111112212212221221121221222122121222221111221212111111111111111111111", "positions_angstrom": [[1.287, 9.286, 13.003], [7.057, 1.185, 10.831], [5.775, 4.204, 5.632], [0.482, 7.724, 6.276], [7.397, 4.171, 7.642], [2.444, 7.038, 10.511], [4.836, 1.011, 13.189], [1.36, 8.386, 14.406], [5.816, 1.264, 11.865], [7.151, 4.893, 6.196], [1.87, 5.605, 8.511], [2.647, 4.184, 8.521], [4.549, 8.046, 6.534], [10.038, 4.964, 7.507], [6.976, 2.436, 9.76], [6.005, 5.88, 11.094], [5.871, 6.989, 10.021], [0.224, 9.252, 5.731], [7.387, 7.781, 9.947], [6.677, 8.81, 7.646], [4.78, 2.305, 14.089], [1.114, 0.074, 6.184], [10.056, 5.0, 5.876], [2.691, 8.866, 8.437], [0.391, 0.531, 7.552], [4.587, 5.692, 14.725], [2.532, 5.519, 11.157], [0.072, 7.45, 7.851], [1.223, 1.496, 5.403], [10.075, 5.793, 9.968], [2.881, 4.211, 10.165], [8.544, 4.627, 5.372], [3.123, 8.426, 9.97], [0.797, 4.043, 5.396], [3.278, 0.656, 12.745], [3.434, 2.932, 5.687], [7.043, 10.311, 9.977], [5.918, 7.465, 7.165], [4.088, 4.281, 7.786], [10.306, 6.548, 5.394], [2.377, 7.103, 14.131], [8.363, 1.619, 7.737], [0.286, 5.98, 8.532], [10.126, 3.288, 11.076], [2.669, 10.062, 6.237], [5.726, 8.696, 14.407], [9.507, 0.617, 8.36], [7.537, 9.067, 8.992], [5.611, 6.534, 8.457], [2.092, 7.518, 6.224], [8.942, 9.605, 8.464], [4.738, 3.371, 6.59], [8.454, 1.321, 11.754], [10.024, 1.093, 9.766], [7.131, 2.637, 8.127], [1.788, 3.089, 7.649], [8.943, 5.295, 12.338], [5.706, 2.26, 7.36], [6.842, 6.506, 6.228], [4.762, 7.898, 13.302], [4.729, 8.215, 10.163], [9.983, 1.711, 11.218], [3.86, 6.575, 13.627], [5.35, 10.274, 14.101], [3.63, 5.596, 12.329], [0.732, 1.028, 12.011], [1.978, 9.306, 15.569], [2.493, 9.707, 10.756], [1.99, 10.432, 12.108], [10.116, 4.88, 11.372], [1.808, 2.898, 6.012], [3.081, 8.616, 6.871], [9.031, 0.296, 20.974], [2.041, 9.041, 24.624], [9.146, 2.855, 20.669], [5.541, 9.039, 24.62], [7.858, 1.723, 15.746], [0.348, 6.921, 20.509], [5.447, 0.376, 17.517], [3.792, 2.642, 24.187], [1.999, 0.226, 21.028], [3.715, 1.609, 20.449], [7.317, 5.645, 18.915], [7.406, 3.099, 18.915], [3.794, 4.111, 22.796], [7.294, 4.11, 22.805], [5.474, 4.152, 19.07], [2.05, 6.598, 24.569], [9.15, 8.02, 20.327], [0.291, 4.114, 22.808], [7.291, 2.637, 24.191], [5.594, 3.478, 17.209], [5.518, 0.243, 20.731], [9.041, 6.597, 24.576], [3.9, 6.877, 20.534], [0.285, 1.53, 20.515], [0.449, 0.043, 19.143], [3.661, 2.985, 18.94], [5.55, 5.521, 20.904], [2.045, 3.79, 24.616], [7.295, 1.385, 22.605], [5.373, 9.568, 19.062], [3.8, 6.64, 22.61], [0.284, 1.388, 22.61], [2.113, 5.57, 20.942], [5.544, 5.229, 23.093], [0.289, 9.36, 22.811], [7.294, 6.638, 22.614], [9.005, 5.583, 20.96], [3.79, 9.359, 22.804], [9.039, 3.789, 24.624], [9.0, 4.392, 19.268], [2.097, 4.264, 19.314], [3.793, 7.891, 24.197], [9.026, 9.591, 18.966], [0.291, 7.893, 24.204], [9.041, 5.23, 23.1], [2.105, 8.187, 20.954], [5.543, 1.346, 24.556], [7.292, 7.89, 24.201], [3.79, 1.385, 22.605], [0.307, 5.471, 19.144], [7.294, 9.357, 22.806], [5.543, 6.595, 24.57], [6.782, 1.862, 17.252], [0.29, 2.642, 24.194], [5.542, 2.731, 20.563], [5.542, 10.473, 23.087], [0.294, 6.64, 22.619], [9.039, 9.041, 24.628], [2.04, 10.477, 23.093], [5.539, 3.788, 24.617], [7.256, 6.998, 20.437], [5.412, 8.27, 15.933], [9.388, 4.349, 17.099], [3.807, 5.535, 18.953], [2.04, 1.35, 24.561], [9.04, 10.477, 23.094], [7.404, 1.716, 20.52], [2.045, 5.23, 23.094], [1.95, 2.774, 20.741], [9.038, 1.347, 24.568], [0.345, 2.869, 18.731], [3.669, 8.321, 18.978], [5.517, 8.054, 20.72], [2.036, 9.352, 19.591], [10.336, 7.918, 14.572], [1.787, 4.382, 17.162], [7.69, 0.638, 18.823], [8.955, 7.771, 12.33], [0.581, 2.233, 15.934], [9.159, 9.207, 17.123], [6.151, 4.283, 13.067], [0.357, 3.447, 17.039], [3.3, 1.053, 16.125], [0.99, 8.192, 18.835], [7.901, 7.177, 16.384], [3.28, 6.912, 16.685], [1.117, 5.246, 11.893], [3.288, 0.174, 19.01], [7.304, 8.455, 14.105], [7.109, 8.482, 18.874], [9.567, 0.111, 15.07]]}, "structure_after_r2SCAN": {"cell_angstrom": [10.5, 10.5, 30.0], "elements": "O Si O Si O O Si Si O Si O Si O O O O Si O O O O Si Si O O O Si O O O O O Si O O O O Si O O O O Si O O Si Si Si O O O Si O O Si O O O O O O Si Si O O O O O Si Si Si Si O O O O O Hf O Hf O Hf O O O O Hf O O O Hf O O O Hf Hf O O O O O Hf O O O Hf O O O O O Hf Hf Hf Hf Hf Hf O O Hf O O O O Hf Hf O Hf O O Hf O Hf O O O O Hf Hf Hf O O O O O V O O O Ba O O Ba V Ba O Ba Ba O O O O Ba", "tags": "1100011110000011101010000110011010101000100101000000110010011111111111001212111211112212122112111112212212221221121221222122121222221111221212111111111111111111111", "positions_angstrom": [[1.296, 9.333, 12.985], [7.042, 1.201, 10.795], [5.775, 4.204, 5.632], [0.482, 7.724, 6.276], [7.397, 4.171, 7.642], [2.431, 7.054, 10.517], [4.815, 1.107, 13.089], [1.36, 8.5, 14.426], [5.762, 1.305, 11.759], [7.151, 4.893, 6.196], [1.87, 5.605, 8.511], [2.647, 4.184, 8.521], [4.549, 8.046, 6.534], [10.038, 4.964, 7.507], [6.998, 2.463, 9.751], [5.959, 5.905, 11.108], [5.857, 7.003, 10.021], [0.224, 9.252, 5.731], [7.378, 7.789, 9.955], [6.677, 8.81, 7.646], [4.786, 2.403, 13.991], [1.114, 0.074, 6.184], [10.056, 5.0, 5.876], [2.691, 8.866, 8.437], [0.391, 0.531, 7.552], [4.56, 5.836, 14.774], [2.537, 5.534, 11.167], [0.072, 7.45, 7.851], [1.223, 1.496, 5.403], [10.072, 5.801, 9.968], [2.892, 4.231, 10.168], [8.544, 4.627, 5.372], [3.115, 8.438, 9.968], [0.797, 4.043, 5.396], [3.247, 0.744, 12.695], [3.434, 2.932, 5.687], [7.033, 10.328, 9.945], [5.918, 7.465, 7.165], [4.088, 4.281, 7.786], [10.306, 6.548, 5.394], [2.286, 7.149, 14.185], [8.363, 1.619, 7.737], [0.286, 5.98, 8.532], [10.04, 3.324, 11.128], [2.669, 10.062, 6.237], [5.72, 8.801, 14.314], [9.507, 0.617, 8.36], [7.537, 9.067, 8.992], [5.611, 6.534, 8.457], [2.092, 7.518, 6.224], [8.942, 9.605, 8.464], [4.738, 3.371, 6.59], [8.43, 1.299, 11.737], [10.023, 1.13, 9.758], [7.131, 2.637, 8.127], [1.788, 3.089, 7.649], [8.975, 5.425, 12.374], [5.706, 2.26, 7.36], [6.842, 6.506, 6.228], [4.617, 8.019, 13.339], [4.719, 8.233, 10.161], [9.942, 1.742, 11.21], [3.779, 6.651, 13.666], [5.367, 10.385, 13.998], [3.594, 5.654, 12.377], [0.693, 1.055, 12.008], [2.062, 9.458, 15.51], [2.469, 9.726, 10.739], [1.978, 10.477, 12.077], [10.102, 4.927, 11.393], [1.808, 2.898, 6.012], [3.081, 8.616, 6.871], [9.448, 0.78, 20.934], [2.465, 9.555, 24.59], [9.568, 3.335, 20.64], [5.965, 9.553, 24.586], [8.14, 2.115, 15.644], [0.761, 7.38, 20.459], [5.838, 0.79, 17.482], [4.216, 3.156, 24.152], [2.426, 0.709, 20.995], [4.144, 2.083, 20.416], [7.74, 6.106, 18.865], [7.823, 3.551, 18.878], [4.218, 4.625, 22.762], [7.717, 4.624, 22.771], [5.897, 4.612, 19.018], [2.474, 7.112, 24.535], [9.567, 8.485, 20.267], [0.715, 4.628, 22.774], [7.715, 3.151, 24.157], [6.035, 3.936, 17.163], [5.927, 0.722, 20.695], [9.465, 7.111, 24.542], [4.32, 7.34, 20.5], [0.701, 1.999, 20.484], [0.874, 0.458, 19.139], [4.092, 3.438, 18.918], [5.98, 6.008, 20.866], [2.469, 4.304, 24.582], [7.719, 1.899, 22.571], [5.775, 10.009, 19.053], [4.224, 7.154, 22.576], [0.708, 1.902, 22.576], [2.534, 6.058, 20.9], [5.968, 5.743, 23.059], [0.713, 9.874, 22.777], [7.718, 7.152, 22.58], [9.421, 6.063, 20.917], [4.214, 9.873, 22.77], [9.463, 4.303, 24.59], [9.408, 4.848, 19.22], [2.522, 4.709, 19.284], [4.217, 8.405, 24.163], [9.412, 10.05, 18.91], [0.715, 8.407, 24.17], [9.465, 5.744, 23.066], [2.508, 8.686, 20.956], [5.967, 1.86, 24.522], [7.716, 8.404, 24.166], [4.214, 1.899, 22.571], [0.729, 5.904, 19.112], [7.718, 9.871, 22.772], [5.967, 7.109, 24.536], [7.16, 2.285, 17.214], [0.714, 3.156, 24.16], [5.97, 3.21, 20.532], [5.966, 10.987, 23.053], [0.717, 7.154, 22.585], [9.463, 9.555, 24.594], [2.464, 10.991, 23.059], [5.963, 4.302, 24.583], [7.677, 7.46, 20.39], [5.528, 8.544, 15.898], [9.8, 4.713, 17.069], [4.222, 5.984, 18.929], [2.464, 1.864, 24.527], [9.464, 10.991, 23.06], [7.828, 2.194, 20.482], [2.468, 5.744, 23.06], [2.371, 3.248, 20.718], [9.462, 1.861, 24.533], [0.762, 3.274, 18.716], [4.071, 8.773, 18.963], [5.935, 8.529, 20.689], [2.442, 9.819, 19.582], [10.311, 8.131, 14.636], [2.196, 4.762, 17.141], [8.094, 1.101, 18.785], [9.039, 7.918, 12.277], [0.97, 2.538, 15.98], [9.517, 9.714, 17.061], [6.2, 4.465, 13.195], [0.773, 3.819, 17.021], [3.592, 1.158, 16.079], [1.429, 8.603, 18.809], [8.197, 7.648, 16.295], [3.437, 7.306, 16.714], [1.122, 5.23, 11.888], [3.688, 0.622, 18.982], [7.249, 8.452, 13.912], [7.515, 8.937, 18.83], [9.92, 0.564, 14.984]]}, "run_times": ["melt and quench of 2 cells with the learned potential PET-MAD, 64 runs (163 atoms): 2,195 to 5,053 s each on 4 vCPUs (AMD EPYC, Intel Xeon).", "r²SCAN relaxation, 128 runs (163 atoms): 127 to 901 s each on 16 vCPUs (AMD EPYC, Intel Xeon).", "HSE06 single point, 4 runs (163 atoms): 440 to 866 s each on 16 vCPUs (AMD EPYC, Intel Xeon)."]}